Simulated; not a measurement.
{"material": "Fm-3m Pd(111) on P6₃/mcm Y₅Ge₃(0001)", "family": "joints between two conductors", "design": {"substrate": "Y5Ge3", "film": "Pd", "fit": 1}, "method": "One abrupt interface between two stoichiometric slabs in vacuum, at 0 K, with the film strained to the substrate. Indices are on the axes of each space group's standard setting. Each crystal was relaxed beforehand in r²SCAN+rVV10 in VASP. The learned potential PET-MAD ranked its faces and endings, and with D3 chose the arrangement, and but for magnetic metals and some other magnets set the film's thinning and inner displacements and each slab's far face, which DFT holds as they are. r²SCAN+rVV10 in our DFT code (PAW, 480 eV, dipole correction) relaxed up to 6 Å on each side of the interface, and the same atoms of each slab alone, for up to three pairs of endings. The values are those of the pair with the highest work of separation less the cost of its two cuts, which is the potential's less what the bare slabs gain in DFT.", "check_against_measurements": {"summary": "The works were compared with published values for 30 pairs. The 6 pairs of solid elements, whose values rest on estimated surface energies, were 0.27 J/m² off (root mean square), but the 24 of a metal on a carbide, nitride or boride, mostly measured as liquid drops and then raised by 28% (the median by which the solid metals' calculated surface energies exceed their liquids' measured surface tensions), were 1.3 J/m² too high on average, and their differences hardly beat predicting none (1.15 against 1.26 J/m²). The work functions of 41 faces, nearly all of elements, were 0.31 eV off, and 0.11 eV too low on average. Works between other compounds, and the distance, are unchecked. About a fifth of the library was added after this comparison: most of its magnets, ordered alloys and semimetals, every crystal of over 24 atoms, and those with Pr, Nd or a noble gas.", "properties": {"work of separation": {"bar": "missed, with an error in a change of 1.18 J/m², against a bar of 0.45 and 1.44 for predicting no change", "least_change_taken_as_resolved": "1.45 J/m²"}, "contact potential": {"bar": "missed, with an error in a change of 0.41 eV, against a bar of 0.30 and 0.82 for predicting no change", "least_change_taken_as_resolved": "0.45 eV"}}}, "warnings": ["Nothing tests how far the two crystals would react in time, or whether this interface could be grown. Other faces, endings or oxygen contents can give very different values."], "substrate": {"formula": "Y5Ge3", "space_group": "P6_3/mcm", "lattice_lengths_A": [8.473, 8.473, 6.415], "face": "(0001)", "cells_in_the_ending": 1, "outer_planes_before_relaxing": "Y₂, Y₃Ge₃ at 1.6 Å", "on_the_relaxed_bare_face": "each element's outermost atom lies at a depth of 0.0 Å for Y and 1.4 Å for Ge", "bare_work_function_eV": 2.44}, "film": {"formula": "Pd", "space_group": "Fm-3m", "lattice_lengths_A": [3.897, 3.897, 3.897], "face": "(111)", "cells_in_the_ending": 1, "outer_planes_before_relaxing": "Pd, Pd at 2.3 Å", "note": "The lattice lengths are the unstrained crystal's, and the bare levels the strained film's.", "bare_work_function_eV": 5.27}, "fit": "9 cells of Pd(111) on 1 of Y₅Ge₃(0001), with [1-10] along [11-20], in 62.2 Å² and 86 atoms; the film is strained by +2.5% and +2.5% in the plane and −2.1% along its normal", "values": {"work_of_separation_J_per_m2": 3.73, "shortest_distance_across_A": 2.37, "contact_potential_eV": 2.83}, "standard_errors": {"work_of_separation_J_per_m2": 0.1, "contact_potential_eV": 0.63, "shortest_distance_across_A": 0.03}, "definitions": {"work_of_separation_J_per_m2": "The energy to part the interface into two relaxed slabs, with the film still strained.", "shortest_distance_across_A": "The shortest distance between an atom of the substrate and one of the film.", "contact_potential_eV": "The film's work function less the substrate's, on the bare faces that join.", "standard_errors": "Rough allowances for tied endings, a field in a slab, charge in r²SCAN's bands or a semimetal's gap on the k-mesh. They aren't statistical, and leave out the method's own error."}, "search": ["the learned potential PET-MAD, with D3's dispersion, relaxed 32 placings of 3 pairs of endings, and has a work of separation of 3.62 J/m² for this one", "Y₅Ge₃ ends, before relaxing and in one cell of its face, in Y₂, Y₃Ge₃ at 1.6 Å"], "other_endings": ["in the same DFT with Y₅Ge₃ ending in Y₃Ge₃, Y₂ at 1.6 Å, which ranks 0.22 J/m² behind: contact potential +1.58 eV and work of separation 3.52 J/m², with a bare work function of 3.69 eV for Y₅Ge₃ and Pd–Ge nearest across (its joined cell's furthest atom, of Y, moved 0.35 Å)", "another pair of endings ties with the first, in this ranking or in the potential's alone, so its values could have come first"], "bonding": "shortest distance across 2.37 Å (Pd–Y, the film's atom first); contacts within 1.17 times their covalent radii and 0.7 Å of both atoms' shortest: Pd–Y 30.6 per nm² at 2.37–3.33 Å, Pd–Ge 4.8 per nm² at 2.57–2.78 Å", "structure": {"cell_A": [[8.473, 0.0, 0.0], [-4.237, 7.338, 0.0], [0.0, 0.0, 38.4]], "symbols": "Y Y Y Ge Ge Ge Y Y Y Y Y Ge Ge Ge Y Y Y Y Y Ge Ge Ge Y Y Y Y Y Ge Ge Ge Y Y Pd Pd Pd Pd Pd Pd Pd Pd Pd Pd Pd Pd Pd Pd Pd Pd Pd Pd Pd Pd Pd Pd Pd Pd Pd Pd Pd Pd Pd Pd Pd Pd Pd Pd Pd Pd Pd Pd Pd Pd Pd Pd Pd Pd Pd Pd Pd Pd Pd Pd Pd Pd Pd Pd", "substrate_atoms": 32, "positions_from_the_learned_potential_A": [[5.39, 5.35, 7.36], [1.94, 7.34, 7.37], [1.15, 1.99, 7.36], [6.88, 2.75, 7.49], [-1.06, 7.34, 7.49], [2.64, 4.58, 7.49], [-0.0, 4.89, 8.75], [4.23, 2.45, 8.75], [-1.04, 1.81, 10.45], [2.08, 0.0, 10.45], [3.19, 5.53, 10.45], [-2.57, 4.46, 10.44], [5.15, 0.0, 10.44], [1.67, 2.88, 10.43], [4.24, 2.45, 12.04], [-0.0, 4.89, 12.04], [-3.21, 5.56, 13.72], [6.42, 0.0, 13.72], [1.02, 1.78, 13.71], [-1.67, 2.9, 13.63], [3.35, 0.0, 13.62], [2.56, 4.44, 13.6], [0.02, 4.9, 15.25], [4.22, 2.46, 15.24], [-1.01, 1.76, 17.22], [2.04, 0.0, 17.29], [3.22, 5.6, 17.32], [5.92, 4.42, 16.77], [0.85, 7.33, 16.77], [1.7, 2.95, 16.8], [4.24, 2.44, 18.3], [-0.06, 4.84, 18.33], [5.86, 3.46, 31.04], [-1.2, 4.27, 28.84], [0.21, 5.09, 26.67], [5.86, 3.47, 24.5], [-1.34, 4.23, 22.24], [-2.72, 5.03, 19.46], [0.21, 3.46, 31.04], [1.62, 4.27, 28.84], [3.03, 5.09, 26.67], [0.17, 3.44, 24.45], [1.76, 4.1, 22.38], [0.41, 5.24, 20.63], [3.04, 3.46, 31.04], [4.45, 4.27, 28.84], [-2.62, 5.09, 26.67], [3.06, 3.44, 24.53], [4.43, 4.45, 22.35], [3.0, 4.87, 19.94], [7.27, 1.01, 31.04], [0.21, 1.83, 28.84], [1.62, 2.64, 26.67], [7.32, 0.97, 24.5], [0.22, 1.79, 22.04], [-1.3, 2.59, 19.9], [1.62, 1.01, 31.04], [3.03, 1.83, 28.84], [4.44, 2.64, 26.67], [1.58, 0.99, 24.47], [2.85, 1.73, 22.32], [1.5, 2.51, 19.47], [4.45, 1.01, 31.04], [5.86, 1.83, 28.84], [-1.2, 2.64, 26.67], [4.44, 1.06, 24.55], [6.07, 1.74, 22.41], [4.52, 2.59, 20.65], [4.45, 5.91, 31.04], [-2.62, 6.72, 28.84], [3.03, 0.2, 26.67], [4.44, 5.95, 24.47], [-2.66, 6.69, 22.05], [0.13, 0.1, 19.58], [-1.2, 5.91, 31.04], [0.21, 6.72, 28.84], [5.86, 0.2, 26.67], [-1.23, 5.9, 24.44], [0.18, 6.97, 22.4], [3.08, 0.12, 19.9], [1.62, 5.91, 31.04], [3.03, 6.72, 28.84], [0.21, 0.2, 26.67], [1.63, 5.9, 24.44], [2.96, 6.7, 22.02], [5.86, 0.09, 19.33]], "relaxed_positions_A": [[5.39, 5.35, 7.36], [1.94, 7.34, 7.37], [1.15, 1.99, 7.36], [6.88, 2.75, 7.49], [-1.06, 7.34, 7.49], [2.64, 4.58, 7.49], [-0.0, 4.89, 8.75], [4.23, 2.45, 8.75], [-1.04, 1.81, 10.45], [2.08, 0.0, 10.45], [3.19, 5.53, 10.45], [-2.57, 4.46, 10.44], [5.15, 0.0, 10.44], [1.67, 2.88, 10.43], [4.24, 2.45, 12.04], [0.0, 4.89, 12.04], [-3.21, 5.56, 13.75], [6.42, -0.01, 13.72], [1.03, 1.77, 13.71], [-1.68, 2.9, 13.66], [3.36, -0.01, 13.62], [2.56, 4.43, 13.63], [0.01, 4.89, 15.29], [4.21, 2.43, 15.25], [-1.01, 1.74, 17.12], [2.04, -0.02, 17.28], [3.21, 5.59, 17.25], [5.92, 4.39, 16.79], [0.8, 7.3, 16.78], [1.71, 2.95, 16.84], [4.25, 2.44, 18.33], [-0.08, 4.73, 18.52], [5.88, 3.49, 31.05], [-1.19, 4.3, 28.85], [0.22, 5.12, 26.68], [5.87, 3.52, 24.49], [-1.28, 4.27, 22.1], [-2.72, 4.99, 19.5], [0.23, 3.49, 31.05], [1.64, 4.3, 28.85], [3.05, 5.12, 26.68], [0.16, 3.44, 24.43], [1.73, 4.09, 22.39], [0.63, 5.5, 20.69], [3.05, 3.49, 31.05], [4.46, 4.3, 28.85], [-2.6, 5.12, 26.68], [3.07, 3.47, 24.54], [4.43, 4.47, 22.37], [3.02, 4.8, 19.86], [7.29, 1.04, 31.05], [0.23, 1.85, 28.85], [1.64, 2.67, 26.68], [7.33, 0.98, 24.51], [0.19, 1.78, 22.02], [-1.32, 2.52, 19.87], [1.64, 1.04, 31.05], [3.05, 1.85, 28.85], [4.46, 2.67, 26.68], [1.59, 1.01, 24.47], [2.82, 1.75, 22.31], [1.5, 2.43, 19.47], [4.46, 1.04, 31.05], [5.87, 1.85, 28.85], [-1.19, 2.67, 26.68], [4.45, 1.13, 24.59], [6.06, 1.76, 22.45], [4.54, 2.6, 20.68], [4.46, 5.93, 31.05], [-2.6, 6.75, 28.85], [3.05, 0.22, 26.68], [4.43, 5.98, 24.46], [-2.68, 6.71, 22.0], [0.14, 0.06, 19.52], [-1.19, 5.93, 31.05], [0.23, 6.75, 28.85], [5.87, 0.22, 26.68], [-1.26, 5.91, 24.45], [0.09, 7.02, 22.52], [3.14, 0.09, 19.87], [1.64, 5.93, 31.05], [3.05, 6.75, 28.85], [0.22, 0.22, 26.68], [1.64, 5.92, 24.44], [2.93, 6.71, 21.96], [5.92, 0.12, 19.19]], "largest_force_eV_per_A": 0.037}, "run_times": ["structure search with the learned potential PET-MAD and D3 (86 atoms): 299 s on 16 vCPUs (AMD EPYC).", "r²SCAN+rVV10 relaxation of a slab in our DFT code, 5 runs (32 to 86 atoms): 32 to 199 s each on 16 vCPUs (AMD EPYC, Intel Xeon).", "r²SCAN+rVV10 single point of a slab in our DFT code, 5 runs (32 to 86 atoms): 21 to 553 s each on 16 vCPUs (AMD EPYC, Intel Xeon)."]}